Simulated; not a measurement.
{"formula": "CePtGe2", "space_group": "Immm", "property": "a calculation that gave no result", "of": {"calculation": "the analysis of the shells"}, "method": {"name": "the analysis of the shells, for the crystal as relaxed in r²SCAN", "program": "dft"}, "notes": ["The remaining notes are on the crystal's structure and ground state.", "r²SCAN leaves the 4f electron of trivalent Ce at the Fermi level, which can make an insulator a metal. A partly filled 4f shell has several states in r²SCAN, and a calculation can end in one that is up to 0.1 eV per atom above the lowest.", "r²SCAN can give a metal moments that are too large, or that the real one lacks, and can choose the wrong order."], "caution": "The crystal's structure or ground state is in some doubt; see the notes after the results.", "structure": {"cell": {"a": 4.454, "b": 8.802, "c": 16.583}, "sites": [["Ce", "4g", 0, 0.2445, 0], ["Ce", "4i", 0, 0, 0.2037], ["Pt", "8l", 0, 0.2468, 0.3503], ["Ge", "4i", 0, 0, 0.4265], ["Ge", "4j", 0.5, 0, 0.0742], ["Ge", "8l", 0, 0.3491, 0.198]], "relaxed_in": "r²SCAN", "starting_structure": "a calculated one from the Materials Project"}, "ground_state": {"method": "r²SCAN", "program": "dft", "energy_above_hull_meV_per_atom": 0, "magnetic_order": "antiferromagnetic", "kind_of_order_is_decided_in_this_method": false}, "notes_on_the_results": {"notes": ["The DFT code has no result, since this run didn't finish.", "The remaining notes are on the crystal's structure and ground state.", "The magnetic order is undecided, since the lowest states are too close to rank with confidence."]}, "run_times": {"this_calculation": ["r²SCAN single point with density of states, with its SCF unconverged (32 atoms, 5×5×5 k-mesh, 9×9×9 k-mesh for the density of states, spin-polarised): 19 min on 16 vCPUs (AMD EPYC).", "r²SCAN single point with density of states, with its SCF unconverged, 2 runs (32 atoms, 7×7×7 k-mesh, 9×9×9 k-mesh for the density of states, spin-polarised): 30 to 74 min each on 32 vCPUs (AMD EPYC).", "r²SCAN single point with density of states (32 atoms, 5×5×5 k-mesh, 9×9×9 k-mesh for the density of states, spin-polarised): 42 min on 32 vCPUs (AMD EPYC).", "r²SCAN single point with density of states, out of memory (32 atoms, 7×7×7 k-mesh, 9×9×9 k-mesh for the density of states, spin-polarised): 4 s on 32 vCPUs (Intel Xeon).", "Together these used 83 vCPU-hours."]}}